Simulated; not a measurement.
{"formula": "Zr3TaS8", "space_group": "R-3m", "property": "one free layer's structure and bands, and the energy to peel it off the crystal", "method": {"name": "r²SCAN+rVV10", "program": "dft", "known_error": "In our tests its exfoliation energies lay within the wide scatter of measurements for three crystals and 35% under the one measurement for a fourth, and of gapless layers only graphene has been compared, whose work function it put 0.3 eV too low."}, "notes": ["The layer's values leave out spin–orbit coupling.", "The shortest contact between the crystal's layers is S–S.", "The layer was relaxed with about 14 Å of vacuum between its images, keeping its symmetry, and wasn't tested for distortions or unstable vibrations. Its cell is converged to about 0.3% by its stress, with any steps made between relaxations in fixed cells.", "The space group and the ground state are the bulk crystal's, as are the sizes of the errors in the later notes, though their warnings about the method hold for the layer too."], "caution": "Some of these results are doubtful; see the notes after them.", "structure": {"free_layer": {"layer_group_in_its_standard_setting": "p-3m1", "cell": {"a": 7.186, "b": 7.186, "gamma": 120.0}, "columns": ["element", "x", "y", "height_Å"], "atoms": [["Zr", 0.0, 0.5, 0.0], ["Zr", 0.5, 0.0, 0.0], ["Zr", 0.5, 0.5, 0.0], ["Ta", 0.0, 0.0, 0.0], ["S", 0.6667, 0.3333, -1.489], ["S", 0.1605, 0.3209, -1.462], ["S", 0.1605, 0.8395, -1.462], ["S", 0.6791, 0.8395, -1.462], ["S", 0.3209, 0.1605, 1.462], ["S", 0.8395, 0.1605, 1.462], ["S", 0.8395, 0.6791, 1.462], ["S", 0.3333, 0.6667, 1.489]], "relaxed_in": "r²SCAN+rVV10"}, "bulk_crystal": {"cell": {"a": 7.186, "c": 17.905}, "sites": [["Zr", "9d", 0.5, 0, 0.5], ["Ta", "3b", 0, 0, 0.5], ["S", "6c", 0, 0, 0.2494], ["S", "18h", 0.1604, 0.8396, 0.5816]], "relaxed_in": "r²SCAN+rVV10", "starting_structure": "a calculated one from the Alexandria database"}}, "values": {"exfoliation_energy_meV_per_Å2": 18.5, "exfoliation_energy_meV_per_atom": 69, "exfoliation_energy_from_a_better_stacking_meV_per_Å2": 20.0, "layer_band_gap_eV": 0.0, "layer_states_at_fermi_level_per_eV_per_atom": 0.45, "layer_work_function_eV": 5.35, "layer_magnetic_order": "none", "layer_thickness_between_outermost_nuclei_Å": 2.98, "layer_strain_when_freed_percent": 0.0, "layer_spacing_in_the_crystal_Å": 5.97, "shortest_contact_between_layers_Å": 3.62}, "ground_state": {"method": "r²SCAN+rVV10", "program": "dft", "energy_above_hull_meV_per_atom": 38, "magnetic_order": "none"}, "notes_on_the_results": {"notes": ["By an estimate from runs of rigid layers, the crystal would gain 1.4 meV/Å² by sliding its layers to another stacking.", "The remaining notes are on the crystal's structure and ground state.", "The crystal's relaxation began in space group C2/m with 12 atoms in the primitive cell, and ended within 0.03 Å of the higher symmetry of space group R-3m.", "The ground state's Fermi level lies about 0.5 eV above a gap of about 0.7 eV, with 1 electron between them for every 12 atoms."]}, "run_times": {"this_property": ["r²SCAN+rVV10 single point, 10 runs (12 atoms): from 12 s (64 k-points, spin-polarised, cell with vacuum) to 29 s (704 k-points) on 16 vCPUs (AMD EPYC), summing to 3.5 min.", "r²SCAN+rVV10 single point, 2 runs (12 atoms, 64 k-points, cell with vacuum): 14 to 17 s each on 4 vCPUs (AMD EPYC).", "r²SCAN+rVV10 relaxation in a fixed cell (12 atoms, 64 k-points, cell with vacuum, 4 steps): 12 s on 16 vCPUs (AMD EPYC).", "r²SCAN+rVV10 single point with band energies (12 atoms, 64 k-points, bands at 54 k-points, cell with vacuum): 15 s on 16 vCPUs (AMD EPYC).", "Together these used 66 vCPU-minutes."]}}